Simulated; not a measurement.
{"formula": "Mn2CoPtN", "space_group": "P4/mmm", "property": "orbital make-up of the electronic states", "method": {"name": "r²SCAN, with Löwdin's projections of the states", "program": "our DFT code", "known_error": "In our tests on 61 crystals, our DFT code and VASP agreed within 0.05 eV on a centre and 1 point on a share nine times in ten, but another choice of orbitals often changes a share by 10 to 60% of itself, and typically moves a centre by 0.1 eV, or by 0.3 for an early metal's d and 0.7 for a metal's p."}, "notes": ["Our DFT code projects the states on free atoms' orbitals, made orthogonal by Löwdin's method, and our own script averages over energy, so counts and shares are approximate.", "A shell's centre is the mean energy of the middle 80% of its filled states, over all its element's atoms, and its marks are the means around their 10% and 90% points. Its count includes its share of the bonds, so a formally empty shell has one too.", "What a shell has below the lowest energy that is counted, as in the 2s bands of N, O and F, is left out, so its count can be short.", "Energies are from the Fermi level, and states are counted down to −12 eV. A shell may have gaps between its marks, so its centre is a mean and needn't be a level. Weight in a distant band can pull a mark far out, and the centre too.", "Densities of states are of both spins, and are converged to about 5%, except beside narrow peaks and in dips. Those at the Fermi level are averaged over about 0.1 eV, so beside a steep edge they take in its tail.", "The rest of the states lies in shells that aren't named, such as most elements' outer s, or in no orbital, as between the atoms. Most metals' empty p shells aren't projected on, so their neighbours' counts and shares take in part of that weight.", "These states are calculated without spin–orbit coupling, which would split Pt 5d.", "The remaining notes are on the crystal's structure and ground state.", "r²SCAN can give a metal moments that are too large, or that the real one lacks, and can choose the wrong order.", "r²SCAN's large moments on Mn made several metals' volumes over 5% too large in our tests.", "r²SCAN puts the magnetic metals Cr, Fe and Co too low in energy beside many of their compounds, so this crystal's energy above the hull may be too high."], "caution": "The crystal's structure or ground state is in some doubt; see the notes after the results.", "structure": {"cell": {"a": 4.027, "c": 3.701}, "sites": [["Mn", "2e", 0, 0.5, 0.5], ["Co", "1a", 0, 0, 0], ["Pt", "1c", 0.5, 0.5, 0], ["N", "1b", 0, 0, 0.5]], "relaxed_in": "r²SCAN", "starting_structure": "a calculated one from the Alexandria database"}, "values": {"filled_shells": {"Mn 3d": {"electrons_per_atom": 5.5, "centre_eV": -3.09, "lower_mark_eV": -5.7, "upper_mark_eV": -1.1}, "Co 3d": {"electrons_per_atom": 7.6, "centre_eV": -2.25, "lower_mark_eV": -5.3, "upper_mark_eV": -0.6}, "Pt 5d": {"electrons_per_atom": 9.2, "centre_eV": -3.26, "lower_mark_eV": -4.8, "upper_mark_eV": -1.4}, "N 2p": {"electrons_per_atom": 4.4, "centre_eV": -6.19, "lower_mark_eV": -7.8, "upper_mark_eV": -2.3}}, "states_at_the_fermi_level_per_eV_per_atom": 0.37, "mean_states_per_eV_per_atom_in_ranges_from_the_fermi_level": {"−1.5 to 0 eV": 0.83, "−0.3 to 0 eV": 0.43, "0 to 0.3 eV": 0.28, "0 to 1.5 eV": 0.49}, "shares_at_the_fermi_level_percent": {"Co 3d": 43, "Mn 3d": 27, "Pt 5d": 9, "N 2p": 6, "the rest": 16}, "states_at_the_fermi_level_per_eV_per_atom_of_its_element": {"Mn 3d": 0.25, "Co 3d": 0.79, "Pt 5d": 0.16, "N 2p": 0.1}}, "ground_state": {"method": "r²SCAN", "program": "our DFT code", "energy_above_hull_meV_per_atom": 65, "magnetic_order": "antiferromagnetic"}, "notes_on_the_results": {"notes": ["Within 1.5 eV of the Fermi level the density of states, per eV and atom and averaged over about 0.1 eV, is highest (1.37) at −0.75 eV. Within 1.5 eV of the Fermi level it is lowest (0.24) at +0.15 eV.", "The remaining notes are on the crystal's structure and ground state.", "In its magnetic order, a distortion strains the crystal by up to 0.2% and shifts atoms by up to 0.10 Å, which is averaged out in the structure that is given."]}, "run_times": {"this_property": ["Our DFT code, r²SCAN single point with density of states (10 atoms, 360 k-points, 2,592-point k-mesh for the density of states, spin-polarised): 2.4 min on 16 vCPUs (AMD EPYC)."]}}